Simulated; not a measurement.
{"property": "hyperfine couplings of a paramagnetic defect, as ESR and ENDOR would see them", "host": "θ-Al₂O₃", "formula": "Al2O3", "defect": "an interstitial H", "symbol": "H_i", "charge": 0, "spin_S": "1/2", "method": "Every coupling is calculated by DFT, and not measured, in the plane-wave PAW program VASP 6.6.1 (a patched build), with the tensors as in Szász, Hornos, Marsman and Gali (Phys. Rev. B 88, 075202). Each is under its method's name: the screened hybrid HSE06; DD-PBE0, an unscreened hybrid with a share of 1/ε∞ = 0.332 of exact exchange (with ε∞ from r²SCAN in our DFT code); the meta-GGA r²SCAN; or the GGA PBEsol. With less exact exchange a trapped carrier tends to spread further. The cell has 190 sites, on r²SCAN's lattice from our DFT code, with the Γ point alone, a cutoff of 400 eV and the PAW files Al_GW, H and O. The starting structure and the spin came from an earlier search over sites, shapes and spins, in r²SCAN and HSE06 in our DFT code. HSE06 relaxed it at that spin, aiming at forces under 0.05 eV/Å. Each method was then made self-consistent at that one structure and spin, from HSE06's orbitals. The contact term includes VASP's perturbative term for the core's polarisation at O, which VASP finds with a GGA's potential in every method. It leaves out the frozen core's polarisation at Al. The calculation is scalar-relativistic, with no spin–orbit coupling, and so has no g shift and no orbital term. It has no vibrations either. Nuclear spins, moments and abundances are from EasySpin's table, after Stone (IAEA INDC(NDS)-0658 and 0650).", "lab_check": "For nuclei other than transition-metal guests' own, the method passed its check against 73 measured couplings of 45 centres: HSE06's median error in a coupling's size was 7%, with 65 within 30%. DD-PBE0's was 7%, r²SCAN's 10% and PBEsol's 19%. HSE06's median error in 16 measured quadrupole couplings' sizes was 8%, and 58 of 71 centres had the point group of their source's model. Signs weren't checked, and many of the measured values were read from abstracts or from others' tables. Another 8 measured centres have no finished calculation.", "known_error": "In tests in HSE06 on a few centres, the largest coupling of the atom with the most spin changed by up to 7% in a cell twice as large (5 centres, in SiC, AlN, Si₃N₄ and HfO₂), by up to 3% with a higher cutoff and finer grids (9 centres), and by under 1% when relaxed further (10). In the first two of those tests, weaker couplings changed by up to 11% and 6%. All of those were at the Γ point. For five more centres in smaller cells of InGaZnO₄, In₂O₃ and ZnO, three of them at a mean-value point, the higher cutoff and finer grids changed none by over 4%. In narrower gaps the spin reaches further, and the errors are larger: for Se⁺ in Si, in PBEsol, 512 sites on a mesh changed the nearest Si's coupling by about 20%, and a weaker one by over a factor of two. Each PAW file was tested on a few small radicals or free ions, against all-electron X2C in PySCF in the same functional, with the coupling's operator by our own code. Each isotope below has VASP's error in a for the worst test with s-like spin, and for the worst with pure p or d spin, whose a comes from polarisation alone, where there was such a test. Those errors are percentages of the all-electron HSE06 value, and a positive one lies on the side away from zero. With p or d spin, much of r²SCAN's and PBEsol's difference from HSE06 in a is this error in the core's treatment, so b and the atoms' spins compare the functionals more fairly. The field gradients weren't tested in that way. Quadrupole couplings of B, Zn, Ga, Ge and In may be somewhat off. Searching 61 defects again, with three times the random moves, found a lower state at 7 of their 183 stable charges (4%).", "definitions": "Couplings are for H = S·A·I, with the state's whole spin S, and include the sign of the isotope's magnetic moment. The isotropic part a is the contact term. The axial part b is half of the dipolar principal value of largest size, so an axial tensor has a + 2b along its axis and a − b across it. At g = 2, 28.0 MHz splits a line by 1 mT. Vzz is the electric field gradient's principal value of largest size, and η is |Vxx − Vyy|/|Vzz|. In the methods other than HSE06, b and Vzz are from the principal values whose axes lie nearest to HSE06's. An atom's spin is the net spin, in electrons, of all the space that is nearer to it than to any other atom, so a vacancy's is shared among its neighbours. The parts by angular momentum are those within its PAW sphere, which misses much of a diffuse orbital and can take in some of a neighbour's. Places are in Å from the defect's middle. They and the axes are in the Cartesian frame of the primitive cell below. A small v is a vacancy.", "notes": ["In the search this charge was never the lowest, at any Fermi level in the gap, so it would be seen only out of equilibrium, as after light or irradiation.", "The quadrupole coupling of Al may be somewhat too small, through its PAW file."], "structure_in_HSE06": {"in_words": "One H lies between the sites, with 1 O at 1.52 Å.", "atoms_as_element_x_y_z_spin": ["H 0.00 0.00 0.00 0.54", "O -1.52 0.00 -0.09 0.19", "Al 1.33 1.40 0.42 0.03", "Al 1.33 -1.40 0.42 0.03", "O 0.98 -1.47 -1.31 0.04", "O 0.98 1.48 -1.31 0.04", "O 0.04 1.47 1.70 0.03", "O 0.04 -1.47 1.70 0.03", "O 2.35 0.00 0.74 0.04", "Al -1.80 1.48 1.09 0.00", "Al -1.80 -1.48 1.09 0.00"]}, "spin_on_all_atoms_by_element": {"HSE06": {"Al": 0.07, "H": 0.54, "O": 0.39}, "DD-PBE0": {"Al": 0.07, "H": 0.55, "O": 0.38}, "r²SCAN": {"Al": 0.07, "H": 0.54, "O": 0.4}, "PBEsol": {"Al": 0.09, "H": 0.5, "O": 0.41}}, "isotopes": {"¹H": {"I": "1/2", "γ/2π_MHz/T": 42.577, "natural_abundance_percent": 99.9885, "tests_on_radicals": {"with s-like spin": {"all_electron_a_in_HSE06_MHz": 1440, "VASP's_error_percent": {"HSE06": 0, "r²SCAN": 1, "PBEsol": 0}}}}, "¹⁷O": {"I": "5/2", "γ/2π_MHz/T": -5.774, "Q_barn": -0.0256, "natural_abundance_percent": 0.038, "tests_on_radicals": {"with s-like spin": {"all_electron_a_in_HSE06_MHz": -275, "VASP's_error_percent": {"HSE06": 3, "r²SCAN": 15, "PBEsol": 6}}, "with pure p spin": {"all_electron_a_in_HSE06_MHz": -58.8, "VASP's_error_percent": {"HSE06": 5, "r²SCAN": 69, "PBEsol": 19}}, "VASP's_error_in_b_in_HSE06_percent": 2}}, "²⁷Al": {"I": "5/2", "γ/2π_MHz/T": 11.103, "Q_barn": 0.1466, "natural_abundance_percent": 100.0, "tests_on_radicals": {"with s-like spin": {"all_electron_a_in_HSE06_MHz": 640, "VASP's_error_percent": {"HSE06": -1, "r²SCAN": -5, "PBEsol": 0}}, "with pure p spin": {"all_electron_a_in_HSE06_MHz": -118, "VASP's_error_percent": {"HSE06": 4, "r²SCAN": 11, "PBEsol": -4}}, "VASP's_error_in_b_in_HSE06_percent": 0}}}, "about_the_shells": "No symmetry was imposed on the runs. The approximate point group has those of the crystal's operations that keep the nearby atoms within 0.07 Å (0.2 Å in a flexible network, if its bonds match), and the main spins and their couplings within 15%, in HSE06 or on a mesh if one was run. Spins and tensors are averaged over it, since the supercell and its k-point often have less symmetry than the defect. Where they split like nuclei by more than that, the group found is too low. A shell is the nuclei of one element that lie about as far from the defect's middle and whose principal values match within about 5% of the largest, by symmetry or by chance. Its values are their mean, and its place, neighbours and axis are those of one of them. Only the defect's own atoms, those with the most spin and the most strongly coupled are given, and none that lies nearly as close to the defect's image in the next cell. The values are for one frozen structure, whose spin can be gathered on fewer atoms than ESR finds. A real centre that hops or tunnels between like distortions shows their average, and one on another of the host's sites may differ.", "approximate_point_group": "Cs", "shells": [{"nucleus": "¹H", "count": 1, "role": "the defect's own and the one with the most spin in HSE06", "place_Å": "0.00 0.00 0.00", "neighbours": "1 O at 1.52 Å", "spin_on_each_atom": {"HSE06": 0.54, "DD-PBE0": 0.548, "r²SCAN": 0.535, "PBEsol": 0.499}, "spin_in_its_sphere_in_HSE06": {"s": 0.248, "p": 0.008}, "isotropic_a_MHz": {"HSE06": 950, "DD-PBE0": 968, "r²SCAN": 976, "PBEsol": 847}, "axial_b_MHz": {"HSE06": 8.05, "DD-PBE0": 8.08, "r²SCAN": 8.43, "PBEsol": 7.9}, "principal_values_in_HSE06_MHz": [966, 949, 935]}, {"nucleus": "¹⁷O", "count": 1, "place_Å": "-1.52 0.00 -0.09", "from_the_nearest_atom_with_the_most_spin_Å": 1.52, "neighbours": "1 H at 1.52 Å and 3 Al at 1.78 to 1.92 Å", "spin_on_each_atom": {"HSE06": 0.191, "DD-PBE0": 0.191, "r²SCAN": 0.195, "PBEsol": 0.186}, "spin_in_its_sphere_in_HSE06": {"s": 0.016, "p": 0.152}, "isotropic_a_MHz": {"HSE06": -137, "DD-PBE0": -143, "r²SCAN": -144, "PBEsol": -120}, "core's_part_of_a_in_HSE06_MHz": 25.0, "axial_b_MHz": {"HSE06": -31.7, "DD-PBE0": -31.8, "r²SCAN": -32.4, "PBEsol": -29.8}, "principal_values_in_HSE06_MHz": [-200, -105, -105], "axis_of_b_in_HSE06": "1.00 0.00 0.03", "quadrupole_coupling_eQVzz/h_MHz": {"HSE06": -0.55, "DD-PBE0": -0.57, "r²SCAN": -0.43, "PBEsol": -0.43}, "η_in_HSE06": 0.51}, {"nucleus": "¹⁷O", "count": 2, "place_Å": "0.98 1.48 -1.31", "from_the_nearest_atom_with_the_most_spin_Å": 2.21, "neighbours": "3 Al at 1.77 to 1.87 Å", "spin_on_each_atom": {"HSE06": 0.041, "DD-PBE0": 0.04, "r²SCAN": 0.042, "PBEsol": 0.046}, "spin_in_its_sphere_in_HSE06": {"s": 0.005, "p": 0.033}, "isotropic_a_MHz": {"HSE06": -38.6, "DD-PBE0": -39.3, "r²SCAN": -40.8, "PBEsol": -37.6}, "core's_part_of_a_in_HSE06_MHz": 5.21, "axial_b_MHz": {"HSE06": -7.32, "DD-PBE0": -7.26, "r²SCAN": -7.6, "PBEsol": -7.58}, "principal_values_in_HSE06_MHz": [-53.2, -31.3, -31.2], "axis_of_b_in_HSE06": "-0.44 -0.62 0.64", "quadrupole_coupling_eQVzz/h_MHz": {"HSE06": 2.93, "DD-PBE0": 2.94, "r²SCAN": 2.76, "PBEsol": 2.69}, "η_in_HSE06": 0.13}, {"nucleus": "¹⁷O", "count": 1, "place_Å": "2.35 0.00 0.74", "from_the_nearest_atom_with_the_most_spin_Å": 2.46, "neighbours": "3 Al at 1.76 to 1.83 Å", "spin_on_each_atom": {"HSE06": 0.041, "DD-PBE0": 0.04, "r²SCAN": 0.042, "PBEsol": 0.044}, "spin_in_its_sphere_in_HSE06": {"s": 0.004, "p": 0.031}, "isotropic_a_MHz": {"HSE06": -32.5, "DD-PBE0": -32.9, "r²SCAN": -35.2, "PBEsol": -32.8}, "core's_part_of_a_in_HSE06_MHz": 4.98, "axial_b_MHz": {"HSE06": -6.98, "DD-PBE0": -6.96, "r²SCAN": -7.27, "PBEsol": -7.09}, "principal_values_in_HSE06_MHz": [-46.4, -25.5, -25.4], "axis_of_b_in_HSE06": "0.95 0.00 0.32", "quadrupole_coupling_eQVzz/h_MHz": {"HSE06": 3.6, "DD-PBE0": 3.61, "r²SCAN": 3.45, "PBEsol": 3.37}, "η_in_HSE06": 0.29}, {"nucleus": "¹⁷O", "count": 2, "place_Å": "0.04 1.47 1.70", "from_the_nearest_atom_with_the_most_spin_Å": 2.25, "neighbours": "4 Al at 1.82 to 2.00 Å", "spin_on_each_atom": {"HSE06": 0.028, "DD-PBE0": 0.027, "r²SCAN": 0.028, "PBEsol": 0.03}, "spin_in_its_sphere_in_HSE06": {"s": 0.003, "p": 0.021}, "isotropic_a_MHz": {"HSE06": -22.6, "DD-PBE0": -23.0, "r²SCAN": -24.1, "PBEsol": -22.5}, "core's_part_of_a_in_HSE06_MHz": 3.42, "axial_b_MHz": {"HSE06": -4.97, "DD-PBE0": -4.97, "r²SCAN": -5.15, "PBEsol": -5.04}, "principal_values_in_HSE06_MHz": [-32.5, -17.7, -17.6], "axis_of_b_in_HSE06": "-0.21 0.63 0.75", "quadrupole_coupling_eQVzz/h_MHz": {"HSE06": -0.9, "DD-PBE0": -0.9, "r²SCAN": -0.83, "PBEsol": -0.82}, "η_in_HSE06": 0.13}, {"nucleus": "²⁷Al", "count": 1, "place_Å": "4.16 0.00 1.04", "from_the_nearest_atom_with_the_most_spin_Å": 4.29, "neighbours": "6 O at 1.83 to 2.01 Å", "spin_on_each_atom": {"HSE06": 0.005, "DD-PBE0": 0.005, "r²SCAN": 0.005, "PBEsol": 0.006}, "spin_in_its_sphere_in_HSE06": {"s": 0.002, "p": 0.003, "d": 0.001}, "isotropic_a_MHz": {"HSE06": 18.4, "DD-PBE0": 17.3, "r²SCAN": 19.9, "PBEsol": 24.2}, "axial_b_MHz": {"HSE06": 1.43, "DD-PBE0": 1.4, "r²SCAN": 1.47, "PBEsol": 1.55}, "principal_values_in_HSE06_MHz": [21.3, 17.0, 17.0], "axis_of_b_in_HSE06": "1.00 0.00 0.10", "quadrupole_coupling_eQVzz/h_MHz": {"HSE06": 4.24, "DD-PBE0": 4.28, "r²SCAN": 4.03, "PBEsol": 4.14}, "η_in_HSE06": 0.88}, {"nucleus": "²⁷Al", "count": 2, "place_Å": "1.27 2.92 -2.43", "from_the_nearest_atom_with_the_most_spin_Å": 4.01, "neighbours": "6 O at 1.85 to 2.01 Å", "spin_on_each_atom": {"HSE06": 0.005, "DD-PBE0": 0.004, "r²SCAN": 0.005, "PBEsol": 0.006}, "spin_in_its_sphere_in_HSE06": {"s": 0.002, "p": 0.002, "d": 0.001}, "isotropic_a_MHz": {"HSE06": 16.6, "DD-PBE0": 15.5, "r²SCAN": 18.0, "PBEsol": 22.1}, "axial_b_MHz": {"HSE06": 1.3, "DD-PBE0": 1.27, "r²SCAN": 1.34, "PBEsol": 1.41}, "principal_values_in_HSE06_MHz": [19.2, 15.3, 15.2], "axis_of_b_in_HSE06": "0.12 0.80 -0.59", "quadrupole_coupling_eQVzz/h_MHz": {"HSE06": 3.05, "DD-PBE0": 3.08, "r²SCAN": 2.88, "PBEsol": 2.97}, "η_in_HSE06": 0.73}, {"nucleus": "²⁷Al", "count": 2, "place_Å": "1.33 1.40 0.42", "from_the_nearest_atom_with_the_most_spin_Å": 1.98, "neighbours": "4 O at 1.76 to 1.82 Å and 1 H at 1.98 Å", "spin_on_each_atom": {"HSE06": 0.026, "DD-PBE0": 0.025, "r²SCAN": 0.024, "PBEsol": 0.029}, "spin_in_its_sphere_in_HSE06": {"p": 0.01, "d": 0.012}, "isotropic_a_MHz": {"HSE06": 1.31, "DD-PBE0": -0.37, "r²SCAN": 1.28, "PBEsol": 15.0}, "axial_b_MHz": {"HSE06": 6.78, "DD-PBE0": 6.78, "r²SCAN": 6.55, "PBEsol": 6.89}, "principal_values_in_HSE06_MHz": [14.9, -5.52, -5.41], "axis_of_b_in_HSE06": "0.65 0.74 0.17", "quadrupole_coupling_eQVzz/h_MHz": {"HSE06": 4.47, "DD-PBE0": 4.52, "r²SCAN": 4.28, "PBEsol": 4.32}, "η_in_HSE06": 0.36}], "agreement_between_methods": {"about": "Each is against HSE06. The overlap is 1 − Σ|s − s′|/Σ(|s| + |s′|) over all atoms, and is 1 where their spins are the same. The counts and the mean are over the shells above that have a principal value of 5 MHz or more in HSE06, and the mean is of the changes' sizes, in the principal value whose axis lies nearest to that of HSE06's largest.", "DD-PBE0": {"overlap_of_the_atoms'_spins": 0.99, "shells_with_the_same_sign_of_a": "7 of 8", "same_strongest_shell": true, "mean_change_in_the_largest_principal_value_percent": 4}, "r²SCAN": {"overlap_of_the_atoms'_spins": 0.99, "shells_with_the_same_sign_of_a": "8 of 8", "same_strongest_shell": true, "mean_change_in_the_largest_principal_value_percent": 5}, "PBEsol": {"overlap_of_the_atoms'_spins": 0.95, "shells_with_the_same_sign_of_a": "8 of 8", "same_strongest_shell": true, "mean_change_in_the_largest_principal_value_percent": 22}}, "host_crystal": {"space_group": "C2/m", "primitive_cell_Å": ["0.0000 2.9100 0.0000", "-1.3533 0.0000 5.4554", "5.9045 -1.4550 -0.0128"], "supercell_matrix": [[4, -1, 0], [1, -1, -2], [3, 2, 1]], "nearest_image_Å": 12.9}, "run_times": ["a rough start in PBEsol or PBEsol+U, an HSE06 relaxation, and the couplings in HSE06 and then in the three other methods, in VASP (191 atoms): 2,857 s on 16 vCPUs (Intel Xeon)."]}